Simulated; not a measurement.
{"formula": "ZnSn2O5", "space_group": "Cmcm", "property": "band gap", "method": {"name": "HSE06, without phonons or spin–orbit coupling, but for the values that name the coupling", "program": "dft", "known_error": "In our tests on 31 oxides and halides of Zn, Cd, Ga, In, Ge, Sn or Sb, HSE06's gap was nearly always narrower than the measured one, by 0.55 eV on average."}, "notes": ["HSE06's band edges were sought on its k-mesh, at points where the ground state's bands lie at or near their edges, and where its own levels pointed to a narrower gap. So a place that symmetry doesn't fix is usually taken from those bands, and is only rough.", "The change that spin–orbit coupling makes to the gap is from HSE06 made self-consistent with it.", "Coordinates of k are in the reciprocal axes of the conventional cell."], "structure": {"cell": {"a": 3.937, "b": 10.326, "c": 10.28}, "sites": [["Zn", "4c", 0, 0.1823, 0.25], ["Sn", "8f", 0, 0.1368, 0.567], ["O", "4c", 0, 0.7752, 0.25], ["O", "8f", 0, 0.0513, 0.1135], ["O", "8f", 0, 0.3076, 0.06]], "relaxed_in": "r²SCAN", "starting_structure": "a calculated one from the Alexandria database"}, "values": {"band_gap_eV": 2.74, "gap_type": "indirect", "valence_top_at": "near k = (0.26, 1, 0)", "conduction_bottom_at": "Γ", "least_direct_gap_eV": 2.97, "least_direct_gap_at": "Γ", "band_gap_with_spin_orbit_eV": 2.75, "least_direct_gap_with_spin_orbit_eV": 2.98}, "ground_state": {"method": "r²SCAN", "program": "dft", "energy_above_hull_meV_per_atom": 85, "band_gap_eV": 1.63, "band_gap_with_spin_orbit_eV": 1.63, "magnetic_order": "none"}, "run_times": {"this_property": ["HSE06 single point with band energies, 2 runs (16 atoms): 18 s (24 k-points, bands at 2 k-points) and 44 s (81 k-points, bands at 3 k-points) on 16 vCPUs (AMD EPYC).", "HSE06+SOC single point with band energies (16 atoms, 24 k-points, bands at 2 k-points): 2.2 min on 16 vCPUs (AMD EPYC).", "Together these used 52 vCPU-minutes."]}}